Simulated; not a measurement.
{"formula": "AlTaO4", "space_group": "C2/m", "property": "point defect", "of": {"defect": "Si on Al's site"}, "method": {"name": "r²SCAN supercell at one k-point, searched from several starting structures in PBEsol, corrected for its size, and set against HSE06's band edges", "program": "VASP 6.6.1, with our DFT code for the band edges and the permittivity, and pydefect 0.10.1 for the correction", "known_error": "Twenty donors' levels were 0.15 eV from measured ones on average, but the seven deeper than 0.1 eV were 0.4 off and the worst 1.4; formation energies were 0.5 eV off for Schottky and Frenkel pairs, nearly all in halides, and a like calculation of neutral oxygen vacancies was 0.8 eV off."}, "notes": ["Charges from +1 to −1 were calculated, in a supercell of 96 atoms whose images lie 9.9 Å apart. There, at one mean-value k-point, away from Γ, VASP relaxed eight defect structures with PBEsol, and then, with r²SCAN, the best at each charge that the defect held. A relaxation stops, often at its first step in the second functional, once it is predicted to gain under 4 meV more in the first or 8 meV in the second, and that gain is counted. One that runs out of steps may have up to 50 meV left. The size correction (after Kumagai and Oba) uses a static permittivity of 9.0 to 13.3 by axis.", "Only the nearest neighbours are listed, so longer bonds may be left out. In such a compound of Ta, HSE06's gap may be too wide as well as too narrow, and the levels' depths err with it. The edges' error also passes into the formation energies of charged states, and of those with a shallow or localised carrier.", "The remaining notes are on the crystal's structure and ground state.", "A real form can lie above another if it is made at high pressure or temperature. DFT can also misrank two forms, as r²SCAN puts rutile above anatase, and hcp Co above bcc.", "In a wide-gap oxide of Ti, V, Nb, Ta, Mo or W, the gap in r²SCAN is typically 0 to 15% below the measured edge of absorption, by our tests."], "caution": "Some of these results are doubtful; see the notes after them.", "values": {"host_band_gap_eV": 5.74, "stable_charges": [1, 0], "further_charges_may_be_stable": true, "transition_levels": [{"charges": "+1/0", "above_valence_band_eV": 4.97, "below_conduction_band_eV": 0.77, "kind": "electron localised at the defect"}], "formation_energy_with_fermi_level_at_valence_band_top_eV": {"+1": -3.14, "0": 1.83}, "formation_energy_with_fermi_level_in_mid_gap_eV": -0.27, "growth_for_these_energies": {"favours_the_defect": "most", "chemical_potentials_from_elements_at_0_K_eV": {"Si": -0.86, "Al": -2.23}, "in_equilibrium_with": ["solid Ta₂O₅ (structure by analogy)", "solid SiO₂ from the Materials Project", "solid Ta₅Si₃ from the Materials Project"]}, "unpaired_electrons": {"+1": 0, "0": 1}, "capture_of_a_carrier": {"charge_before": 0, "captures": "hole", "zero_phonon_line_eV": 4.97, "relaxation_energy_eV": 0.91, "mean_phonon_energy_meV": 90, "huang_rhys_factor": 10.2, "classical_barrier_to_nonradiative_capture_eV": 4.52, "emission_peak_if_radiative_eV": 4.06, "emission_width_at_300_K_eV": 0.7}}, "structure": {"cell": {"a": 12.131, "b": 3.779, "c": 6.457, "beta": 107.69}, "sites": [["Al", "4i", 0.2009, 0, 0.3208], ["Ta", "4i", 0.1057, 0, 0.7334], ["O", "4i", 0.0576, 0, 0.3646], ["O", "4i", 0.1413, 0, 0.026], ["O", "4i", 0.2623, 0, 0.642], ["O", "4i", 0.3585, 0, 0.2974]], "relaxed_in": "r²SCAN", "starting_structure": "a measured one from the Crystallography Open Database"}, "ground_state": {"method": "r²SCAN", "program": "our DFT code", "energy_above_hull_meV_per_atom": 7, "magnetic_order": "none"}, "notes_on_the_results": {"notes": ["Aligned by the mean electrostatic potential, HSE06's valence-band top lies 0.76 eV below r²SCAN's, and its conduction-band bottom 0.33 eV above r²SCAN's, whose gap is 4.65 eV with the supercell's settings. These values leave out spin–orbit coupling, which hardly changes the ground state's gap. Unless it is said below, a deep level stays put while those edges move, so its depth changes by that edge's shift.", "At the level (+1/0) the electron is localised on a single Ta (one with 6 O neighbours). Its energy is taken from the orbital that it fills, in the distorted cell with that orbital empty, since r²SCAN would spread it out, and moves with the conduction-band bottom from r²SCAN to HSE06. It isn't known whether the defect can turn negative, since no starting structure put a second electron into the first one's distortion.", "At a charge of +1, it has 6 O at 1.73 to 1.88 Å, where Al had 6 O at 1.82 to 1.98 Å. At a charge of 0 the defect has the localised electron. 72% of its orbital is on one Ta, with 7% on one O nearby. The Ta's 6 bonds to O, of 1.81 to 2.25 Å, change by between −0.02 and +0.12 Å.", "At a charge of 0 the defect can capture a hole from the valence-band top, which frees 4.97 eV. The atoms then move, by 1.6 amu^½ Å in mass-weighted distance, and give 0.91 eV to phonons, so the emission peaks at 4.06 eV. Of that relaxation, 0.29 eV is the correction for the cell's size, mostly for the ions' polarisation beyond it. The motion and its forces are only those within the cell. By the forces that set off that motion, the phonons' mean energy is 90 meV, and so the Huang–Rhys factor is 10. That makes the band 0.67 eV wide at half its height in the cold, and 0.70 eV at 300 K. The two states' parabolas cross 4.5 eV up, which is the classical barrier to capture without light. Any error in HSE06's gap passes into these energies. Stiff modes rule the phonons' mean energy, so the Huang–Rhys factor is a lower bound. The hole is taken from its band's edge, though by this method it first traps itself in this crystal, by 0.71 eV, which would lower the zero-phonon line by as much. In our tests in GaN, this method's emission peaks were 0.15 to 0.9 eV too low.", "At a charge of −1 the extra electrons spread widely from each of the search's usual starting structures that settled in PBEsol, whose conduction band lies too low. So four distorted starting structures were relaxed again at a k-point where that band lies 0.15 eV higher. None gave a settled structure with those electrons localised in the gap. A DX centre isn't ruled out.", "By this method an electron also traps itself in the perfect crystal, by 0.38 eV, so no more than the rest of its depth binds it to the defect.", "O₂ is taken as no richer than at 1000 K and 1 bar, and all else is at 0 K. With the Fermi level less than 3.14 eV above the valence-band top its energy is below zero, so it would form until it had pushed the Fermi level back.", "The remaining notes are on the crystal's structure and ground state.", "The crystal lies 7 meV per atom above another structure of this formula, a measured one (COD 9004254) in space group Pbcn."]}, "run_times": {"this_property": ["Our DFT code, r²SCAN single point (12 atoms, 72 k-points): 5 s on 4 vCPUs (Intel Xeon Platinum 8375C).", "Our DFT code, HSE06 single point with band energies (12 atoms, 36 k-points, bands at 7 k-points): 35 s on 16 vCPUs (AMD EPYC).", "Our DFT code, r²SCAN single point with band energies (12 atoms, 128 k-points, bands at 4 k-points): 8 s on 4 vCPUs (AMD EPYC).", "Our DFT code, r²SCAN DFPT Γ-point phonons, permittivity and Born charges with their ground state (12 atoms, 72 k-points, further k-points of its own for the field's response): 15 s on 16 vCPUs (AMD EPYC).", "pydefect, finite-size charge corrections, 13 runs: 2 to 5 s each on 4 vCPUs (AMD EPYC), summing to 44 s.", "Its runs, timed or not, include those on the perfect crystal, and any on an element, but not those behind its hull of competing phases."]}}